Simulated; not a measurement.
{"formula": "Ba3Zr2O7", "space_group": "I4/mmm", "property": "band gap under pressure", "method": {"name": "r²SCAN, from cells of slightly less and more volume with the shape and atoms relaxed, at 0 K", "program": "dft", "known_error": "In our tests of r²SCAN on nine mostly stiff crystals without moments, the gap's dE/d ln V was on average 1.0 eV from the measured one and its dE/dP 7 meV per GPa, though a soft crystal's error per GPa can be many times that."}, "notes": ["The remaining notes are on the crystal's structure and ground state.", "The gap in r²SCAN is typically 20 to 30% too narrow, by our tests."], "caution": "Some of these results are doubtful; see the notes after them.", "values": {"gap_slope_with_pressure_meV_per_GPa": 17.0, "gap_slope_with_log_volume_eV": -2.22, "least_direct_gap_slope_with_log_volume_eV": -0.9, "hydrostatic_bulk_modulus_GPa": 130}, "structure": {"cell": {"a": 4.203, "c": 21.854}, "sites": [["Ba", "2a", 0, 0, 0], ["Ba", "4e", 0, 0, 0.186], ["Zr", "4e", 0, 0, 0.4027], ["O", "2b", 0, 0, 0.5], ["O", "4e", 0, 0, 0.307], ["O", "8g", 0, 0.5, 0.0962]], "relaxed_in": "r²SCAN", "starting_structure": "a calculated one from the Materials Project"}, "ground_state": {"method": "r²SCAN", "program": "dft", "energy_above_hull_meV_per_atom": 0, "band_gap_eV": 3.72, "magnetic_order": "none"}, "notes_on_the_results": {"notes": ["With 2% less and more volume (steps of 0.02 in ln V), and the shape and atoms relaxed, the pressure changes by +2.74 and −2.47 GPa, which is a bulk modulus of 130 GPa. Each 1% of volume changes a by 0.31% and c by 0.37%.", "The r²SCAN gap changes by +43 meV when squeezed and by −45 meV when stretched, so dE/d ln V is −2.22 eV and dE/dP is 17.0 meV per GPa.", "The least direct gap changes by +16 meV when squeezed and by −21 meV when stretched, so its dE/d ln V is −0.90 eV and its dE/dP is 6.9 meV per GPa.", "A slope of under 1 eV in the volume is within the method's error, so even its sign is unsure."]}, "run_times": {"this_property": ["r²SCAN relaxation in a fixed cell, 5 runs (12 atoms, 243 k-points): from 3 s (1 step) to 25 s (6 steps) on 16 vCPUs, summing to 55 s.", "r²SCAN single point with band energies, 3 runs (12 atoms, bands at 27 k-points): from 6 s (64 k-points) to 6 s (49 k-points) on 4 vCPUs (AMD EPYC), summing to 18 s.", "Together these used 16 vCPU-minutes."]}}